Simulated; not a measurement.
{"formula": "NiPd4Cu", "space_group": "P4/mmm", "property": "electric field gradients and quadrupole couplings", "method": {"name": "r²SCAN", "program": "our DFT code", "known_error": "In our tests on 74 crystals, none a known magnet or with a U, 83 quadrupole couplings lay typically 10% from the measured ones, but small ones can be far off, and in four salts with nearly degenerate d orbitals Fe's Mössbauer splittings were mostly 1.6 to 3 times too large."}, "notes": ["The gradients are for atoms at rest. Vzz is the tensor's principal value of largest size. A coupling is the size of eQVzz/h, for the isotope's tabulated quadrupole moment Q (Stone, IAEA, INDC(NDS)-0833, 2021). A site's number counts its element's sites in the structure's order.", "The gradient at Ni is less sure than the known error says. In our repeats of gradients over 0.3 × 10²¹ V/m² that passed our other checks, our DFT code's and VASP's sizes differed by over a quarter at 17 of 48 sites of Ni and 12 of 44 of Ir, against 4% of all others.", "The gradients are those of the magnetic state, whose order, uneven filling of the orbitals or slight distortion can give a site a gradient or an asymmetry that the structure's symmetry forbids. Where it makes a site's atoms differ, the largest is given. An NQR line leaves out the hyperfine field of that order, which would split it.", "The remaining notes are on the crystal's structure and ground state.", "r²SCAN can give a metal moments that are too large, or that the real one lacks, and can choose the wrong order."], "caution": "Some of these results are doubtful; see the notes after them.", "values": {"sites": {"Ni": {"Vzz_1e21_V_per_m2": 3.59, "asymmetry": 0.0, "isotope": "61Ni", "quadrupole_coupling_size_MHz": 14.1, "highest_NQR_line_MHz": 7.03}, "Pd1": {"Vzz_1e21_V_per_m2": -0.73, "asymmetry": 0.0, "isotope": "105Pd", "quadrupole_coupling_size_MHz": 11.7, "highest_NQR_line_MHz": 3.51}, "Pd2": {"Vzz_1e21_V_per_m2": 0.38, "asymmetry": 0.0, "isotope": "105Pd", "quadrupole_coupling_size_MHz": 6.04, "highest_NQR_line_MHz": 1.81}, "Cu": {"Vzz_1e21_V_per_m2": -0.98, "asymmetry": 0.0, "Vzz_axis": "along c", "isotope": "63Cu", "quadrupole_coupling_size_MHz": 5.24, "highest_NQR_line_MHz": 2.62}}}, "structure": {"cell": {"a": 2.746, "c": 10.915}, "sites": [["Ni", "1a", 0, 0, 0], ["Pd", "2g", 0, 0, 0.3396], ["Pd", "2h", 0.5, 0.5, 0.1548], ["Cu", "1d", 0.5, 0.5, 0.5]], "relaxed_in": "r²SCAN", "starting_structure": "a calculated one from the Alexandria database"}, "ground_state": {"method": "r²SCAN", "program": "our DFT code", "energy_above_hull_meV_per_atom": 2, "magnetic_order": "ferromagnetic", "kind_of_order_is_decided_in_this_method": false}, "notes_on_the_results": {"notes": ["By Löwdin's projections, Cu's d orbitals hold 9.77 electrons, and dxy + dx²−y² − (dxz + dyz)/2 − dz² is 0.00, with z along the axis of Vzz. These counts move charge from anions to cations, so they compare only between sites with like neighbours, and to about 0.03 electron. A positive imbalance makes Vzz more positive, but uneven p orbitals, which aren't counted, often outweigh it.", "The gradient at Pd1 and Pd2 is what is left of large parts that cancel. In our repeats of gradients over 0.3 × 10²¹ V/m² that passed our other checks, our DFT code's and VASP's sizes differed by over a quarter at 3 of 36 sites of Pd and 12 of 55 of Pt.", "At Ni, Pd1 and Pd2, a coarser mesh of k-points may change the gradient by up to a quarter, or by 0.04 × 10²¹ V/m² where it is small.", "The remaining notes are on the crystal's structure and ground state.", "The magnetic order is undecided, since the lowest states are too close to rank with confidence."]}, "run_times": {"this_property": ["Our DFT code, r²SCAN single point with electric field gradients, 2 runs (6 atoms, spin-polarised): 33 s (2,312 k-points) and 64 s (4,840 k-points) on 16 vCPUs (AMD EPYC).", "Our DFT code, r²SCAN single point (6 atoms, 1,296 k-points, spin-polarised): 82 s on 4 vCPUs (AMD EPYC).", "Together these used 31 vCPU-minutes."]}}